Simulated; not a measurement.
{"formula": "Cs2Hg6S7", "space_group": "P4_2nm", "property": "relaxed structure and ground state", "method": {"name": "vdW-DF2", "program": "VASP 6.6.1", "in_general": "The crystal is relaxed with density functional theory in VASP, a plane-wave PAW code, using vdW-DF2, a nonlocal van der Waals functional, with spin. DFT starts from a learned potential's guess (PET-MAD or PET-OMat) where that lies near the starting structure, and from the starting structure too where the guess goes far. A few collinear magnetic orders are tried wherever a moment survives, and the relaxation keeps the starting symmetry unless such an order lowers it. All this is at 0 K, for perfectly ordered crystals, without zero-point energy, spin–orbit coupling or a Hubbard U. VASP gives the energies, forces and stresses, and our own optimiser moves the atoms and the cell, with the stress corrected for the finite cutoff."}, "structure": {"cell": {"a": 14.735, "c": 4.368}, "sites": [["Cs", "4c", 0.1705, 0.1705, 0], ["Hg", "4c", 0.403, 0.403, 0.1027], ["Hg", "8d", 0.071, 0.6531, 0.0048], ["S", "2a", 0, 0, 0.2768], ["S", "4c", 0.3171, 0.3171, 0.484], ["S", "8d", 0.0268, 0.3065, 0.5039]], "relaxed_in": "vdW-DF2", "starting_structure": "a measured one from the Crystallography Open Database", "before_relaxation": {"space_group": "P4_2nm", "cell": {"a": 14.063, "c": 4.189}, "sites": [["Cs", "4c", 0.1689, 0.1689, 0], ["Hg", "4c", 0.4008, 0.4008, 0.1013], ["Hg", "8d", 0.0741, 0.6525, 0.0085], ["S", "2a", 0, 0, 0.2851], ["S", "4c", 0.3172, 0.3172, 0.5038], ["S", "8d", 0.0207, 0.308, 0.5071]]}}, "values": {"volume_Å3_per_atom": 31.62, "density_g_per_cm3": 5.93, "formation_energy_eV_per_atom": -0.352, "band_gap_eV": 0.42, "least_direct_gap_eV": 0.46, "magnetic_order": "none"}, "measured": ["Measured at 215 K: a = 14.063 Å and c = 4.189 Å (Bugaris and Ibers, Acta Crystallographica E, 2008; COD 2219453). The relaxed volume is 14.5% larger. In the measured cell, the relaxed fractional coordinates put every atom within 0.09 Å of its measured place."], "notes_on_the_results": {"notes": ["Relaxed Cs₂Hg₆S₇: space group P4_2nm, 30 atoms in the primitive cell, 31.62 Å³ per atom, 5.93 g/cm³", "Neighbours: Cs has 7 S at 3.63 to 3.80 Å. Hg1 has 3 S (1 at 2.44, 1 at 2.47 and 1 at 3.24 Å, the nearest two 172° apart) [HgS₃, flat, with angles of 88, 99 and 172°; 3 more S at 3.57 to 3.61 Å]. Hg2 has 4 S at 2.59 to 2.93 Å [HgS₄, with angles of 95 to 122°]. S1 has 2 Hg at 2.47 Å (110° apart) and 2 Cs at 3.75 Å. S2 has 4 Hg (1 at 2.44, 2 at 2.93 and 1 at 3.24 Å) and 2 Cs at 3.72 and 3.80 Å. S3 has 3 Hg (1 at 2.59, 1 at 2.68 and 1 at 2.69 Å) and 2 Cs at 3.63 and 3.65 Å.", "Formation energy: −0.352 eV per atom, from bcc Cs (space group Im-3m), fcc Hg (space group Fm-3m, not its usual form) and orthorhombic S₈ (space group Fddd).", "Magnetism: no moments survive from a start with parallel spins.", "Band gap (vdW-DF2): 0.42 eV, indirect, from a point near k = (0.22, 0.11, 0) to Γ. At their nearest, the two edges' k-points lie 0.11 Å⁻¹ apart. The least direct gap is 0.46 eV, at Γ. Here k is in the reciprocal axes of the conventional cell."]}, "run_times": {"this_calculation": ["VASP, vdW-DF2 single point, 3 runs (30 atoms): from 3.4 min (6 k-points, spin-polarised, light settings) to 9.7 min (32 k-points) on 32 vCPUs (AMD EPYC), summing to 20 min.", "The learned potential PET-OMat, finite-difference Hessian to precondition DFT's relaxation (30 atoms): 11 s on 4 vCPUs (AMD EPYC).", "VASP, vdW-DF2 relaxation (30 atoms, 12 k-points, 4 steps): 13 min on 32 vCPUs (AMD EPYC).", "VASP, vdW-DF2 single point with band energies (30 atoms, 20 k-points, bands at 53 k-points): 22 min on 32 vCPUs (AMD EPYC).", "Together these used 29 vCPU-hours."]}}